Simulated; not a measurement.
{"formula": "Y5NS4", "space_group": "I4/mmm", "property": "electric field gradients and quadrupole couplings", "method": {"name": "r²SCAN", "program": "dft", "known_error": "In our tests on 74 crystals, 83 quadrupole couplings of various elements lay typically 10% from the measured ones, and within 25% four times in five, though small ones can be far off."}, "notes": ["The gradients are for atoms at rest. Vzz is the tensor's principal value of largest size. A coupling is the size of eQVzz/h, for the isotope's tabulated quadrupole moment Q (Stone, IAEA, INDC(NDS)-0833, 2021). A site's number counts its element's sites in the structure's order."], "structure": {"cell": {"a": 3.831, "c": 27.206}, "sites": [["Y", "2a", 0, 0, 0], ["Y", "4e", 0, 0, 0.2023], ["Y", "4e", 0, 0, 0.4146], ["N", "2b", 0, 0, 0.5], ["S", "4e", 0, 0, 0.0992], ["S", "4e", 0, 0, 0.3048]], "relaxed_in": "r²SCAN", "starting_structure": "a calculated one from the Alexandria database"}, "values": {"sites": {"Y1": {"Vzz_1e21_V_per_m2": -2.97, "asymmetry": 0.0}, "Y2": {"Vzz_1e21_V_per_m2": 3.33, "asymmetry": 0.0}, "Y3": {"Vzz_1e21_V_per_m2": -2.42, "asymmetry": 0.0}, "N": {"Vzz_1e21_V_per_m2": -3.66, "asymmetry": 0.0, "Vzz_axis": "along c (towards a neighbouring Y)", "isotope": "14N", "quadrupole_coupling_size_MHz": 1.81, "highest_NQR_line_MHz": 1.36}, "S1": {"Vzz_1e21_V_per_m2": 0.15, "asymmetry": 0.0, "isotope": "33S", "quadrupole_coupling_size_MHz": 0.248, "highest_NQR_line_MHz": 0.124}, "S2": {"Vzz_1e21_V_per_m2": 1.56, "asymmetry": 0.0, "isotope": "33S", "quadrupole_coupling_size_MHz": 2.61, "highest_NQR_line_MHz": 1.31}}}, "ground_state": {"method": "r²SCAN", "program": "dft", "energy_above_hull_meV_per_atom": 68, "magnetic_order": "none"}, "notes_on_the_results": {"notes": ["By Löwdin's projections, N's p orbital along the axis of Vzz holds 1.47 electrons, and the two across it 1.38 each on average. These counts move charge from anions to cations, so they compare only between sites with like neighbours, and to about 0.03 electron. In our tests an imbalance of under 0.2 electron followed the gradient poorly.", "At Y1, Y2, Y3, S1 and S2, a coarser mesh of k-points may change the gradient by up to a quarter, or by 0.04 × 10²¹ V/m² where it is small."]}, "run_times": {"this_property": ["r²SCAN single point with electric field gradients, 2 runs (10 atoms): 8 s (1,152 k-points) and 13 s (2,048 k-points) on 16 vCPUs (AMD EPYC).", "r²SCAN single point (10 atoms, 484 k-points): 18 s on 4 vCPUs (AMD EPYC).", "Together these used 6.8 vCPU-minutes."]}}